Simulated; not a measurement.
{"formula": "Tl2SiS3", "space_group": "P-1", "property": "point defect", "of": {"defect": "Tl on S's site", "site": ["S", "2i", 0.1277, 0.5076, 0.2269]}, "method": {"name": "HSE06 supercell at one k-point, with the atoms held where r²SCAN+rVV10 left them after a search in PBEsol, and corrected for its size", "program": "VASP 6.6.1, with our DFT code for the band gap and the permittivities, and pydefect 0.10.1 for the correction"}, "notes": ["Charges from +3 to −3 were calculated, in a supercell of 48 atoms whose images lie 10.7 Å apart. There, at one mean-value k-point, away from Γ, VASP relaxed 23 defect structures with PBEsol, and then, with r²SCAN+rVV10, the best at each charge that the defect held. A relaxation stops, often at its first step in the second functional, once it is predicted to gain under 4 meV more in the first or 8 meV in the second, and that gain is counted. One that runs out of steps may have up to 50 meV left. The size correction (after Kumagai and Oba) uses a static permittivity of 12 to 22 by axis. Of three sites it is on the one that is lowest at a charge of −3, by 0.07 and 0.38 eV in PBEsol. Its other charges were started only there, and on another site its levels may differ.", "The remaining notes are on the crystal's structure and ground state.", "The gap in r²SCAN+rVV10 is typically 20 to 30% too narrow, by our tests.", "With spin–orbit coupling a gap in r²SCAN+rVV10 is usually too narrow, so it needn't be nearer the real one than the gap without."], "caution": "Some of these results are doubtful; see the notes after them.", "values": {"host_band_gap_eV": 2.64, "stable_charges": [3, 1, 0, -1, -2], "further_charges_may_be_stable": true, "transition_levels": [{"charges": "+3/+1", "above_valence_band_eV": 0.8, "below_conduction_band_eV": 1.84}, {"charges": "+1/0", "above_valence_band_eV": 1.94, "below_conduction_band_eV": 0.7}, {"charges": "0/-1", "above_valence_band_eV": 2.04, "below_conduction_band_eV": 0.6}, {"charges": "-1/-2", "above_valence_band_eV": 2.63, "below_conduction_band_eV": 0.01}]}, "structure": {"cell": {"a": 6.549, "b": 6.681, "c": 8.328, "alpha": 68.2, "beta": 90.86, "gamma": 68.52}, "sites": [["Tl", "2i", 0.0592, 0.1115, 0.1713], ["Tl", "2i", 0.3112, 0.2574, 0.6098], ["Si", "2i", 0.4538, 0.4318, 0.1789], ["S", "2i", 0.1277, 0.5076, 0.2269], ["S", "2i", 0.2996, 0.7474, 0.5977], ["S", "2i", 0.479, 0.7511, 0.9962]], "relaxed_in": "r²SCAN+rVV10", "starting_structure": "a calculated one from the Materials Project"}, "ground_state": {"method": "r²SCAN+rVV10", "program": "our DFT code", "energy_above_hull_meV_per_atom": 0, "magnetic_order": "none"}, "notes_on_the_results": {"notes": ["VASP then ran HSE06 on seven of the defect's structures and on the perfect cell, with the atoms held. Those are the states that were stable in r²SCAN or might become so, and the hybrid hasn't tested any other charge. The valence-band top is the perfect cell's highest level, moved by r²SCAN's step from its k-point to the true top, and the gap of 2.6 eV is HSE06's by our DFT code. These values leave out spin–orbit coupling, which narrows the ground state's gap by 0.13 eV.", "As the Fermi level rises through the gap, the defect's charge goes from +3 to +1, then 0, then −1, then −2. (+3/+1) lies 0.80 eV above the valence-band top and 1.84 eV below the conduction-band bottom. It takes more than one electron at once, but there the charge +2 lies 0.01 eV higher, so near that a negative U isn't shown. (+1/0) lies 1.94 eV above the valence-band top and 0.70 eV below the conduction-band bottom. (0/−1) lies 2.04 eV above the valence-band top and 0.60 eV below the conduction-band bottom. (−1/−2) lies 2.63 eV above the valence-band top and 0.01 eV below the conduction-band bottom.", "Counting from the valence-band top, the study from r²SCAN+rVV10's energies, in the same gap, has (+3/+2) at 0.72 eV; (+2/+1) at 0.76 eV; (+1/0) at 1.87 eV; (0/−1) at 1.97 eV; (−1/−2) at 2.51 eV.", "At a charge of −2, with one unpaired electron and 49% of the atoms' spin on two Tl, it has 1 Si at 2.68 Å and 5 Tl at 3.07 to 3.56 Å, where S had 1 Si at 2.09 Å and 4 Tl at 2.98 to 3.74 Å, and lies 0.6 Å off the site. At a charge of −1, it has 1 Si at 2.80 Å, 5 Tl at 3.11 to 3.68 Å and 1 S at 3.15 Å, where S had 1 Si at 2.09 Å and 5 Tl at 2.98 to 3.74 Å, and lies 0.8 Å off the site. At a charge of 0, with one unpaired electron and 44% of the atoms' spin on two Tl, it has 1 Si at 2.88 Å, 3 S at 3.09 to 3.51 Å and 5 Tl at 3.14 to 3.72 Å, where S had 1 Si at 2.09 Å, 5 Tl at 2.98 to 3.74 Å and 1 S at 3.49 Å, and lies 0.9 Å off the site. At a charge of +1, it has 2 Si at 3.01 to 3.76 Å, 4 S at 3.15 to 3.57 Å and 5 Tl at 3.23 to 3.83 Å, where S had 1 Si at 2.09 Å, 5 Tl at 2.98 to 3.74 Å and 1 S at 3.49 Å, and lies 1.2 Å off the site. At a charge of +3, it has 3 S at 2.99 to 3.11 Å, 2 Si at 3.33 to 3.62 Å and 3 Tl at 3.37 to 3.41 Å, where S had 1 Si at 2.09 Å and 3 Tl at 3.03 to 3.31 Å, and lies 1.1 Å off the site, and 3 Tl atoms have moved 0.6 to 0.8 Å off their sites.", "That near the conduction-band bottom, and at so high a charge, (−1/−2) may not lie in the gap at all, given the error of the correction for the cell's size.", "No charge more positive than +3 was calculated, though it may reach one, so a level may be missing. Only the nearest neighbours are listed, so longer bonds may be left out.", "The charge 0 is stable by only 0.05 eV, which is within this method's error, so it may not be stable at all. In such a compound of Tl, HSE06's gap may be too wide as well as too narrow, and the levels' depths err with it.", "The remaining notes are on the crystal's structure and ground state.", "Learned potentials relaxed some other structures of this formula and put them higher, and DFT didn't calculate them, so one may still be lower."], "on_the_method": {"known_error": "This sort of defect wasn't checked systematically, but donors' levels deeper than 0.1 eV were 0.3 eV from measured ones on average, and anion vacancies' 0.5 eV."}}, "run_times": {"this_property": ["Our DFT code, r²SCAN single point (12 atoms, 36 k-points): 9 s on 4 vCPUs (AMD EPYC).", "Our DFT code, r²SCAN single point (12 atoms, 120 k-points): 8 s on 16 vCPUs (AMD EPYC).", "Our DFT code, r²SCAN single point with band energies, 2 runs (12 atoms, 36 k-points): 6 s (bands at 53 k-points) and 10 s (bands at 102 k-points) on 16 vCPUs (AMD EPYC).", "Our DFT code, r²SCAN single point with band energies, 2 runs (12 atoms, 36 k-points): 12 s (bands at 15 k-points) and 16 s (bands at 30 k-points) on 4 vCPUs (AMD EPYC).", "Our DFT code, HSE06 single point with band energies (12 atoms, 36 k-points, bands at 4 k-points): 2.4 min on 16 vCPUs (AMD EPYC).", "Our DFT code, r²SCAN single point with band energies (12 atoms, 60 k-points, bands at 4 k-points): 11 s on 4 vCPUs (AMD EPYC).", "Our DFT code, r²SCAN DFPT Γ-point phonons, permittivity and Born charges with their ground state (12 atoms, 48 k-points, further k-points of its own for the field's response): 44 s on 16 vCPUs (AMD EPYC).", "Our DFT code, r²SCAN DFPT Γ-point phonons with their ground state (12 atoms, 210 k-points): 83 s on 16 vCPUs (AMD EPYC).", "pydefect, finite-size charge corrections, 32 runs: 2 to 3 s each on 4 vCPUs (AMD EPYC), summing to 77 s.", "Its runs, timed or not, include those on the perfect crystal, and the semilocal search for the defect's structures."]}}